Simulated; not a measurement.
{"formula": "Nd2Te4O11", "space_group": "C2/c", "property": "effective masses", "method": {"name": "r²SCAN without spin–orbit coupling or phonons, as the bare bands' conductivity masses, averaged over each edge's carriers at 300 K", "program": "Our DFT code and BoltzTraP2 26.3.1", "known_error": "We have no test with 4f electrons in the core, and in our tests against HSE06 with spin–orbit coupling, r²SCAN's mean masses were 8% off for the electrons of 12 semiconductors and 13% off for the holes of nine, which were mostly too light."}, "notes": ["A carrier's mass is the harmonic mean over directions.", "The distance to the next band is the least at one k-point, among the states within 0.1 eV of the edge.", "Spin–orbit coupling on its heavy atoms can change the masses markedly.", "Real 4f levels, which are left out, can lie within the gap, and then take the place of a band edge.", "Coordinates of k are in the reciprocal axes of the conventional cell.", "The remaining notes are on the crystal's structure and ground state.", "Nd is calculated as trivalent, with its 4f electrons held in the core, so their moment and levels are left out. Its PAW file is pslibrary's, regenerated with an added f projector that was set by agreement with VASP.", "The gap in r²SCAN is usually too narrow, but the 4f levels that are left out, above all Pr's and Tb's, can really lie inside a wide gap, and make the real one narrower still.", "The ground state's values with spin–orbit coupling are our DFT code's without it, plus the changes that VASP finds in r²SCAN, since our DFT code can't add it with our PAW files that hold 4f electrons in the core."], "structure": {"cell": {"a": 12.683, "b": 5.252, "c": 16.409, "beta": 105.47}, "sites": [["Nd", "8f", 0.1178, 0.2455, 0.0373], ["Te", "8f", 0.1189, 0.225, 0.7006], ["Te", "8f", 0.1314, 0.2202, 0.3731], ["O", "4e", 0, 0.6519, 0.25], ["O", "8f", 0.0251, 0.0929, 0.5998], ["O", "8f", 0.0728, 0.3789, 0.4535], ["O", "8f", 0.1458, 0.4489, 0.1708], ["O", "8f", 0.2075, 0.0399, 0.943], ["O", "8f", 0.252, 0.4322, 0.3729]], "relaxed_in": "r²SCAN", "starting_structure": "a measured one from the Crystallography Open Database"}, "values": {"electron_mass_mₑ": 2.0, "electron_masses_by_direction_mₑ": {"at 14° from c": 1.0, "along b": 3.3, "at 14° from the normal to the bc plane": 3.9}, "electron_density_of_states_mass_mₑ": 3.8, "effective_density_of_conduction_states_at_300_K_per_cm3": 1.9e+20, "conduction_bottom_at": "near k = (0, 0.57, 0)", "distance_to_the_next_conduction_band_eV": 0.02, "hole_mass_mₑ": 2.1, "hole_masses_by_direction_mₑ": {"normal to the ab plane": 1.1, "along b": 3.0, "along a": 5.0}, "hole_density_of_states_mass_mₑ": 2.2, "effective_density_of_valence_states_at_300_K_per_cm3": 8.5e+19, "valence_top_at": "Γ", "distance_to_the_next_valence_band_eV": 0.15}, "ground_state": {"method": "r²SCAN", "program": "our DFT code", "energy_above_hull_meV_per_atom": 0, "magnetic_order_without_4f_moments": "none"}, "run_times": {"this_property": ["Our DFT code, r²SCAN single point with band energies, 6 runs (34 atoms, 25 k-points): from 17 s (bands at 39 k-points) to 81 s (bands at 320 k-points) on 16 vCPUs (AMD EPYC), summing to 5.6 min.", "Our DFT code, r²SCAN single point with band energies (34 atoms, 25 k-points, bands at 1 k-point): 23 s on 4 vCPUs (AMD EPYC).", "BoltzTraP2, band interpolation and Boltzmann transport (34 atoms, 9 bands, 649 irreducible k-points): 20 s on 4 vCPUs (Intel Xeon).", "Together these used 93 vCPU-minutes."]}}